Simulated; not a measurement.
{"material": "amorphous Nb₀.₈Si₀.₂O₂.₀₆N₀.₂₃ on GaN", "family": "amorphous insulators on GaN and silicon carbide", "design": {"channel": "GaN", "host": "Nb", "guest": "Si", "share": 0.2, "nitrogen": 0.1}, "what": "one periodic stack of amorphous Nb₀.₈Si₀.₂O₂.₀₆N₀.₂₃ and GaN(0001), with two interfaces", "formula": "Ga120Nb27H18N129O77Si7", "method": "Quenched from the melt with the learned potential PET-MAD, and partly relaxed in r²SCAN with the channel's inner planes held. The barriers use this stack's line-up, HSE06 edges for the channel, and dielectric-dependent PBE0 edges for the vibrating glass. The channel is two mirrored halves, whose backs are capped with hydrogen and face each other across a gap.", "check_against_measurements": {"summary": "Barriers for holes were compared with 18 photoemission values from three groups, mostly of simple oxides on GaN. A change of insulator within one group's values was 0.63 eV off, against 1.03 eV for predicting no change, but among the metal oxides alone it was hardly better than predicting no change. Barriers for electrons failed the same check (1.6 eV off, no better than no change), and oxynitrides, the interface's own dipole and the other properties are unchecked.", "properties": {"barrier for holes": {"bar": "missed, with an error in a change of 0.63 eV, where 0.5 was allowed and predicting no change gives 1.03", "least_change_taken_as_resolved": "0.65 eV"}}, "failed": {"barrier for electrons": "an error in a change of 1.63 eV, against a bar of 0.50 and 1.60 for predicting no change"}}, "known_limit": "Against 12 measured cases on GaN and SiC, ten of this method's conduction edges were within about 0.8 eV, as often high as low. MgO's was about 3 eV too low, and that of an oxide of Al and Ti 1.5 eV too high. So a change in the barrier for electrons between insulators was no better than predicting none.", "caveats": ["By our own rule, a cell is partly crystallised if its cations' strongest Bragg peak is over half a perfect crystal's. Glassy ones have 0.15 to 0.4 of it, and some lie between.", "The hybrid's gaps of these glasses can miss those of real films by about 2 eV either way. Silica's is 9.9 eV against a measured 8.9 (Afanas'ev and Stesmans, 2000), and MgO's barriers on GaN are 2.3 eV for holes and 0.1 for electrons, against a measured 1.2 and 2.8 (Supardan and colleagues, 2019)."], "quench_ps": 13.8, "partly_crystallised": false, "strongest_bragg_peak_of_the_cations": 0.206, "barriers_ev": {"electrons": 0.617, "holes": 1.069}, "r2scan_gap_at_one_k_point_ev": 2.329, "largest_force_left_ev_angstrom": 0.396, "structure_from_learned_potential": {"lattice_angstrom": [[9.567, 5.524, 0.0], [-9.567, 5.524, 0.0], [0.0, 0.0, 50.252]], "sites_fractional": [["Ga", 0.0025, 0.5043, 0.5587], ["Ga", 0.1672, 0.8365, 0.5575], ["Ga", 0.0014, 0.0025, 0.5586], ["Ga", 0.1711, 0.3441, 0.5571], ["Ga", 0.335, 0.6731, 0.5589], ["Ga", 0.3327, 0.1673, 0.557], ["Ga", 0.4994, 0.5018, 0.5569], ["Ga", 0.6651, 0.8351, 0.5569], ["Ga", 0.502, 0.0039, 0.5581], ["Ga", 0.6665, 0.3344, 0.558], ["Ga", 0.8319, 0.666, 0.5578], ["Ga", 0.8435, 0.1716, 0.5606], ["N", 0.166, 0.6681, 0.5452], ["N", 0.3348, 0.0043, 0.5445], ["N", 0.1663, 0.1722, 0.5455], ["N", 0.3374, 0.5087, 0.5449], ["N", 0.5012, 0.8372, 0.5447], ["N", 0.4999, 0.3342, 0.5448], ["N", 0.6664, 0.6685, 0.5451], ["N", 0.8341, 0.0028, 0.546], ["N", 0.6741, 0.1698, 0.5473], ["N", 0.835, 0.5002, 0.5456], ["N", 0.9986, 0.8345, 0.5461], ["N", 0.0019, 0.3376, 0.5456], ["Ga", 0.1667, 0.6664, 0.5068], ["Ga", 0.3337, 0.0005, 0.5063], ["Ga", 0.1665, 0.1674, 0.5067], ["Ga", 0.334, 0.5018, 0.5064], ["Ga", 0.4996, 0.8334, 0.5065], ["Ga", 0.5, 0.3332, 0.5064], ["Ga", 0.6666, 0.6669, 0.5064], ["Ga", 0.8335, 0.001, 0.5071], ["Ga", 0.6681, 0.1668, 0.5075], ["Ga", 0.834, 0.4999, 0.5068], ["Ga", 1.0, 0.8335, 0.5069], ["Ga", 0.9997, 0.3337, 0.5069], ["N", 0.0, 0.5, 0.4939], ["N", 0.1667, 0.8333, 0.4939], ["N", 0.0, 0.0, 0.4939], ["N", 0.1667, 0.3333, 0.4939], ["N", 0.3333, 0.6667, 0.4939], ["N", 0.3333, 0.1667, 0.4939], ["N", 0.5, 0.5, 0.4939], ["N", 0.6667, 0.8333, 0.4939], ["N", 0.5, 0.0, 0.4939], ["N", 0.6667, 0.3333, 0.4939], ["N", 0.8333, 0.6667, 0.4939], ["N", 0.8333, 0.1667, 0.4939], ["Ga", 0.0, 0.5, 0.455], ["Ga", 0.1667, 0.8333, 0.455], ["Ga", 0.0, 0.0, 0.455], ["Ga", 0.1667, 0.3333, 0.455], ["Ga", 0.3333, 0.6667, 0.455], ["Ga", 0.3333, 0.1667, 0.455], ["Ga", 0.5, 0.5, 0.455], ["Ga", 0.6667, 0.8333, 0.455], ["Ga", 0.5, 0.0, 0.455], ["Ga", 0.6667, 0.3333, 0.455], ["Ga", 0.8333, 0.6667, 0.455], ["Ga", 0.8333, 0.1667, 0.455], ["N", 0.1667, 0.6667, 0.4422], ["N", 0.3333, 1.0, 0.4422], ["N", 0.1667, 0.1667, 0.4422], ["N", 0.3333, 0.5, 0.4422], ["N", 0.5, 0.8333, 0.4422], ["N", 0.5, 0.3333, 0.4422], ["N", 0.6667, 0.6667, 0.4422], ["N", 0.8333, 1.0, 0.4422], ["N", 0.6667, 0.1667, 0.4422], ["N", 0.8333, 0.5, 0.4422], ["N", 0.0, 0.8333, 0.4422], ["N", 1.0, 0.3333, 0.4422], ["Ga", 0.1667, 0.6667, 0.4033], ["Ga", 0.3333, 1.0, 0.4033], ["Ga", 0.1667, 0.1667, 0.4033], ["Ga", 0.3333, 0.5, 0.4033], ["Ga", 0.5, 0.8333, 0.4033], ["Ga", 0.5, 0.3333, 0.4033], ["Ga", 0.6667, 0.6667, 0.4033], ["Ga", 0.8333, 1.0, 0.4033], ["Ga", 0.6667, 0.1667, 0.4033], ["Ga", 0.8333, 0.5, 0.4033], ["Ga", 0.0, 0.8333, 0.4033], ["Ga", 1.0, 0.3333, 0.4033], ["N", 0.0, 0.5, 0.3906], ["N", 0.1667, 0.8333, 0.3906], ["N", 0.0, 0.0, 0.3906], ["N", 0.1667, 0.3333, 0.3906], ["N", 0.3333, 0.6667, 0.3906], ["N", 0.3333, 0.1667, 0.3906], ["N", 0.5, 0.5, 0.3906], ["N", 0.6667, 0.8333, 0.3906], ["N", 0.5, 0.0, 0.3906], ["N", 0.6667, 0.3333, 0.3906], ["N", 0.8333, 0.6667, 0.3906], ["N", 0.8333, 0.1667, 0.3906], ["Ga", 0.0, 0.5, 0.3516], ["Ga", 0.1667, 0.8333, 0.3516], ["Ga", 0.0, 0.0, 0.3516], ["Ga", 0.1667, 0.3333, 0.3516], ["Ga", 0.3333, 0.6667, 0.3516], ["Ga", 0.3333, 0.1667, 0.3516], ["Ga", 0.5, 0.5, 0.3516], ["Ga", 0.6667, 0.8333, 0.3516], ["Ga", 0.5, 0.0, 0.3516], ["Ga", 0.6667, 0.3333, 0.3516], ["Ga", 0.8333, 0.6667, 0.3516], ["Ga", 0.8333, 0.1667, 0.3516], ["N", 0.1667, 0.6667, 0.3389], ["N", 0.3333, 1.0, 0.3389], ["N", 0.1667, 0.1667, 0.3389], ["N", 0.3333, 0.5, 0.3389], ["N", 0.5, 0.8333, 0.3389], ["N", 0.5, 0.3333, 0.3389], ["N", 0.6667, 0.6667, 0.3389], ["N", 0.8333, 1.0, 0.3389], ["N", 0.6667, 0.1667, 0.3389], ["N", 0.8333, 0.5, 0.3389], ["N", 0.0, 0.8333, 0.3389], ["N", 1.0, 0.3333, 0.3389], ["H", 0.3333, 1.0, 0.3186], ["H", 0.1667, 0.1667, 0.3186], ["H", 0.3333, 0.5, 0.3186], ["H", 0.5, 0.8333, 0.3186], ["H", 0.6667, 0.6667, 0.3186], ["H", 0.6667, 0.1667, 0.3186], ["H", 0.8333, 0.5, 0.3186], ["H", 0.0, 0.8333, 0.3186], ["H", 1.0, 0.3333, 0.3186], ["Ga", 0.9915, 0.5013, 0.9972], ["Ga", 0.1662, 0.8376, 0.9996], ["Ga", 0.007, 0.007, 0.0006], ["Ga", 0.1655, 0.3377, 0.0018], ["Ga", 0.3308, 0.667, 1.0], ["Ga", 0.3345, 0.1674, 0.0021], ["Ga", 0.4995, 0.4964, 0.0001], ["Ga", 0.6605, 0.8304, 0.9996], ["Ga", 0.4959, 0.9973, 0.0001], ["Ga", 0.666, 0.3289, 0.0036], ["Ga", 0.8346, 0.6727, 0.0015], ["Ga", 0.8331, 0.1588, 0.9997], ["N", 0.1618, 0.6659, 0.0109], ["N", 0.3321, 0.9987, 0.0137], ["N", 0.1709, 0.1739, 0.0141], ["N", 0.3351, 0.5029, 0.0123], ["N", 0.4959, 0.8319, 0.0132], ["N", 0.5004, 0.3333, 0.0145], ["N", 0.6636, 0.6661, 0.0123], ["N", 0.8329, 0.994, 0.0131], ["N", 0.6669, 0.1591, 0.0128], ["N", 0.8303, 0.502, 0.0132], ["N", 0.0024, 0.8379, 0.0135], ["N", 0.9934, 0.3348, 0.0117], ["Ga", 0.1657, 0.6665, 0.0508], ["Ga", 0.3332, 0.9994, 0.052], ["Ga", 0.1671, 0.1673, 0.0524], ["Ga", 0.3341, 0.5008, 0.0516], ["Ga", 0.4997, 0.8333, 0.0517], ["Ga", 0.4998, 0.3336, 0.0526], ["Ga", 0.6662, 0.6668, 0.0515], ["Ga", 0.8333, 0.9989, 0.0516], ["Ga", 0.6667, 0.1644, 0.0519], ["Ga", 0.834, 0.5008, 0.0519], ["Ga", 0.001, 0.8345, 0.0519], ["Ga", 0.9982, 0.3338, 0.0512], ["N", 0.0, 0.5, 0.0644], ["N", 0.1667, 0.8333, 0.0644], ["N", 0.0, 0.0, 0.0644], ["N", 0.1667, 0.3333, 0.0644], ["N", 0.3333, 0.6667, 0.0644], ["N", 0.3333, 0.1667, 0.0644], ["N", 0.5, 0.5, 0.0644], ["N", 0.6667, 0.8333, 0.0644], ["N", 0.5, 0.0, 0.0644], ["N", 0.6667, 0.3333, 0.0644], ["N", 0.8333, 0.6667, 0.0644], ["N", 0.8333, 0.1667, 0.0644], ["Ga", 0.0, 0.5, 0.1034], ["Ga", 0.1667, 0.8333, 0.1034], ["Ga", 0.0, 0.0, 0.1034], ["Ga", 0.1667, 0.3333, 0.1034], ["Ga", 0.3333, 0.6667, 0.1034], ["Ga", 0.3333, 0.1667, 0.1034], ["Ga", 0.5, 0.5, 0.1034], ["Ga", 0.6667, 0.8333, 0.1034], ["Ga", 0.5, 0.0, 0.1034], ["Ga", 0.6667, 0.3333, 0.1034], ["Ga", 0.8333, 0.6667, 0.1034], ["Ga", 0.8333, 0.1667, 0.1034], ["N", 0.1667, 0.6667, 0.1161], ["N", 0.3333, 1.0, 0.1161], ["N", 0.1667, 0.1667, 0.1161], ["N", 0.3333, 0.5, 0.1161], ["N", 0.5, 0.8333, 0.1161], ["N", 0.5, 0.3333, 0.1161], ["N", 0.6667, 0.6667, 0.1161], ["N", 0.8333, 1.0, 0.1161], ["N", 0.6667, 0.1667, 0.1161], ["N", 0.8333, 0.5, 0.1161], ["N", 0.0, 0.8333, 0.1161], ["N", 1.0, 0.3333, 0.1161], ["Ga", 0.1667, 0.6667, 0.155], ["Ga", 0.3333, 1.0, 0.155], ["Ga", 0.1667, 0.1667, 0.155], ["Ga", 0.3333, 0.5, 0.155], ["Ga", 0.5, 0.8333, 0.155], ["Ga", 0.5, 0.3333, 0.155], ["Ga", 0.6667, 0.6667, 0.155], ["Ga", 0.8333, 1.0, 0.155], ["Ga", 0.6667, 0.1667, 0.155], ["Ga", 0.8333, 0.5, 0.155], ["Ga", 0.0, 0.8333, 0.155], ["Ga", 1.0, 0.3333, 0.155], ["N", 0.0, 0.5, 0.1678], ["N", 0.1667, 0.8333, 0.1678], ["N", 0.0, 0.0, 0.1678], ["N", 0.1667, 0.3333, 0.1678], ["N", 0.3333, 0.6667, 0.1678], ["N", 0.3333, 0.1667, 0.1678], ["N", 0.5, 0.5, 0.1678], ["N", 0.6667, 0.8333, 0.1678], ["N", 0.5, 0.0, 0.1678], ["N", 0.6667, 0.3333, 0.1678], ["N", 0.8333, 0.6667, 0.1678], ["N", 0.8333, 0.1667, 0.1678], ["Ga", 0.0, 0.5, 0.2067], ["Ga", 0.1667, 0.8333, 0.2067], ["Ga", 0.0, 0.0, 0.2067], ["Ga", 0.1667, 0.3333, 0.2067], ["Ga", 0.3333, 0.6667, 0.2067], ["Ga", 0.3333, 0.1667, 0.2067], ["Ga", 0.5, 0.5, 0.2067], ["Ga", 0.6667, 0.8333, 0.2067], ["Ga", 0.5, 0.0, 0.2067], ["Ga", 0.6667, 0.3333, 0.2067], ["Ga", 0.8333, 0.6667, 0.2067], ["Ga", 0.8333, 0.1667, 0.2067], ["N", 0.1667, 0.6667, 0.2195], ["N", 0.3333, 1.0, 0.2195], ["N", 0.1667, 0.1667, 0.2195], ["N", 0.3333, 0.5, 0.2195], ["N", 0.5, 0.8333, 0.2195], ["N", 0.5, 0.3333, 0.2195], ["N", 0.6667, 0.6667, 0.2195], ["N", 0.8333, 1.0, 0.2195], ["N", 0.6667, 0.1667, 0.2195], ["N", 0.8333, 0.5, 0.2195], ["N", 0.0, 0.8333, 0.2195], ["N", 1.0, 0.3333, 0.2195], ["H", 0.3333, 1.0, 0.2398], ["H", 0.1667, 0.1667, 0.2398], ["H", 0.3333, 0.5, 0.2398], ["H", 0.5, 0.8333, 0.2398], ["H", 0.6667, 0.6667, 0.2398], ["H", 0.6667, 0.1667, 0.2398], ["H", 0.8333, 0.5, 0.2398], ["H", 0.0, 0.8333, 0.2398], ["H", 1.0, 0.3333, 0.2398], ["O", 0.9096, 0.1948, 0.5969], ["O", 0.8051, 0.1421, 0.8288], ["O", 0.6435, 0.3424, 0.5942], ["Nb", 0.6537, 0.4859, 0.6145], ["O", 0.032, 0.6987, 0.8084], ["N", 0.384, 0.1062, 0.8701], ["O", 0.9986, 0.0079, 0.5948], ["Nb", 0.4718, 0.8059, 0.9397], ["N", 0.2082, 0.5515, 0.6439], ["Nb", 0.6953, 0.6678, 0.7022], ["O", 0.2936, 0.7974, 0.79], ["N", 0.3759, 0.8942, 0.9151], ["Nb", 0.0654, 0.2017, 0.9428], ["Nb", 0.8597, 0.4392, 0.6709], ["N", 0.2204, 0.0201, 0.8174], ["O", 0.1818, 0.6772, 0.7426], ["O", 0.2148, 0.251, 0.9192], ["Nb", 0.3366, 0.2428, 0.8921], ["O", 0.4159, 0.7689, 0.8662], ["Nb", 0.4664, 0.6379, 0.8739], ["N", 0.4494, 0.3588, 0.6398], ["O", 0.0371, 0.4379, 0.8382], ["O", 0.4638, 0.7723, 0.7614], ["Nb", 0.2483, 0.6068, 0.7739], ["O", 0.6173, 0.7942, 0.7084], ["Nb", 0.2086, 0.8468, 0.8207], ["O", 0.1738, 0.9884, 0.9178], ["N", 0.6353, 0.8407, 0.9623], ["O", 0.3374, 0.711, 0.5945], ["O", 0.1723, 0.8806, 0.9627], ["O", 0.3487, 0.6184, 0.6978], ["Si", 0.1862, 0.4472, 0.832], ["O", 0.1069, 0.2285, 0.6292], ["Nb", 0.83, 0.3137, 0.8365], ["O", 0.0879, 0.822, 0.7136], ["O", 0.8671, 0.7035, 0.965], ["O", 0.6348, 0.2668, 0.8371], ["O", 0.4451, 0.1072, 0.661], ["O", 0.0134, 0.4933, 0.5961], ["O", 0.9275, 0.3502, 0.6494], ["O", 0.1921, 0.8463, 0.5931], ["O", 0.294, 0.4959, 0.8571], ["O", 0.5945, 0.0393, 0.8769], ["O", 0.651, 0.2937, 0.9676], ["O", 0.9564, 0.5185, 0.9617], ["O", 0.8268, 0.3019, 0.8751], ["Si", 0.951, 0.5555, 0.7907], ["Nb", 0.5583, 0.3511, 0.9456], ["O", 0.6938, 0.6751, 0.6349], ["O", 0.4484, 0.4287, 0.8863], ["O", 0.3713, 0.1682, 0.9662], ["Si", 0.7657, 0.9737, 0.9453], ["O", 0.3079, 0.8383, 0.6826], ["Nb", 0.512, 0.3015, 0.6731], ["O", 0.4762, 0.6882, 0.911], ["O", 0.8305, 0.4336, 0.8077], ["O", 0.2167, 0.8216, 0.857], ["O", 0.5863, 0.0749, 0.775], ["O", 0.6728, 0.0024, 0.9234], ["O", 0.3147, 0.1806, 0.594], ["O", 0.6431, 0.8871, 0.8086], ["Nb", 0.4385, 0.1613, 0.8347], ["Nb", 0.3972, 0.9297, 0.8782], ["O", 0.3915, 0.2654, 0.6974], ["O", 0.6937, 0.321, 0.6881], ["Nb", 0.1369, 0.1281, 0.8331], ["O", 0.9397, 0.2136, 0.9167], ["O", 0.5963, 0.524, 0.6811], ["O", 0.7365, 0.4494, 0.6444], ["O", 0.8362, 0.6348, 0.7131], ["Nb", 0.0102, 0.8133, 0.6801], ["O", 0.2071, 0.4016, 0.5935], ["Si", 0.3176, 0.9518, 0.6601], ["O", 0.5038, 0.4627, 0.9638], ["O", 0.789, 0.6235, 0.593], ["O", 0.8478, 0.0008, 0.6356], ["N", 0.4475, 0.2049, 0.9192], ["O", 0.4757, 0.9886, 0.5938], ["O", 0.4824, 0.4768, 0.594], ["N", 0.0561, 0.0468, 0.9639], ["O", 0.1604, 0.1502, 0.8691], ["Nb", 0.0112, 0.6366, 0.7294], ["O", 0.9088, 0.593, 0.7619], ["O", 0.0563, 0.4985, 0.7815], ["O", 0.6404, 0.7458, 0.8569], ["O", 0.9705, 0.649, 0.6641], ["O", 0.1671, 0.9487, 0.6606], ["Nb", 0.3163, 0.3173, 0.6139], ["O", 0.9789, 0.7093, 0.9231], ["Nb", 0.3395, 0.6985, 0.6653], ["Si", 0.333, 0.8506, 0.603], ["O", 0.3, 0.5142, 0.7504], ["O", 0.6541, 0.8313, 0.5939], ["O", 0.5674, 0.5816, 0.7337], ["O", 0.4362, 0.9758, 0.8239], ["O", 0.3426, 0.6816, 0.9626], ["Nb", 0.6809, 0.8268, 0.6292], ["O", 0.8541, 0.1162, 0.9635], ["O", 0.8373, 0.0297, 0.8736], ["O", 0.9739, 0.4954, 0.7045], ["O", 0.2811, 0.5573, 0.8086], ["N", 0.9389, 0.973, 0.8277], ["Nb", 0.3406, 0.0207, 0.9405], ["O", 0.4592, 0.9704, 0.9629], ["O", 0.1359, 0.2889, 0.8207], ["O", 0.867, 0.9286, 0.9288], ["O", 0.3278, 0.8564, 0.6358], ["O", 0.8527, 0.831, 0.6809], ["O", 0.7354, 0.4862, 0.9309], ["Nb", 0.4639, 0.6689, 0.7301], ["Si", 0.8851, 0.5903, 0.945], ["Nb", 0.0762, 0.4145, 0.6205], ["O", 0.521, 0.7826, 0.6508], ["Nb", 0.5087, 0.9194, 0.7916], ["O", 0.1455, 0.3495, 0.9654], ["Si", 0.9648, 0.103, 0.6138], ["Nb", 0.7829, 0.1334, 0.8927], ["O", 0.3653, 0.2766, 0.8318], ["Nb", 0.7708, 0.9407, 0.8384], ["Nb", 0.0165, 0.8873, 0.9389]]}, "structure_after_r2scan": {"lattice_angstrom": [[9.567, 5.524, 0.0], [-9.567, 5.524, 0.0], [0.0, 0.0, 50.252]], "sites_fractional": [["Ga", 0.0019, 0.5022, 0.5588], ["Ga", 0.1665, 0.8345, 0.5578], ["Ga", 0.0005, 0.0003, 0.5584], ["Ga", 0.1702, 0.3415, 0.5569], ["Ga", 0.3341, 0.6712, 0.5587], ["Ga", 0.3319, 0.166, 0.5568], ["Ga", 0.4985, 0.4998, 0.5572], ["Ga", 0.6641, 0.833, 0.5573], ["Ga", 0.5007, 0.0016, 0.5587], ["Ga", 0.6658, 0.3327, 0.5579], ["Ga", 0.8307, 0.6638, 0.5581], ["Ga", 0.8426, 0.1691, 0.5606], ["N", 0.1652, 0.6663, 0.5451], ["N", 0.3342, 0.0027, 0.5447], ["N", 0.1655, 0.1703, 0.5454], ["N", 0.3368, 0.5069, 0.5449], ["N", 0.5009, 0.8359, 0.5449], ["N", 0.4993, 0.333, 0.5448], ["N", 0.6655, 0.6667, 0.5454], ["N", 0.8331, 0.0007, 0.5461], ["N", 0.6728, 0.1674, 0.5475], ["N", 0.8346, 0.4985, 0.5457], ["N", 0.9978, 0.8323, 0.5462], ["N", 0.001, 0.3355, 0.5456], ["Ga", 0.1665, 0.6663, 0.5068], ["Ga", 0.3337, 0.0003, 0.5065], ["Ga", 0.1664, 0.1672, 0.5066], ["Ga", 0.3341, 0.5017, 0.5064], ["Ga", 0.4997, 0.8335, 0.5066], ["Ga", 0.4999, 0.3332, 0.5064], ["Ga", 0.6665, 0.6668, 0.5066], ["Ga", 0.8332, 0.0006, 0.5071], ["Ga", 0.6678, 0.1663, 0.5076], ["Ga", 0.834, 0.4998, 0.5069], ["Ga", 0.9998, 0.8331, 0.507], ["Ga", 0.9996, 0.3336, 0.5068], ["N", 0.0, 0.5, 0.4939], ["N", 0.1667, 0.8333, 0.4939], ["N", 0.0, 0.0, 0.4939], ["N", 0.1667, 0.3333, 0.4939], ["N", 0.3333, 0.6667, 0.4939], ["N", 0.3333, 0.1667, 0.4939], ["N", 0.5, 0.5, 0.4939], ["N", 0.6667, 0.8333, 0.4939], ["N", 0.5, 0.0, 0.4939], ["N", 0.6667, 0.3333, 0.4939], ["N", 0.8333, 0.6667, 0.4939], ["N", 0.8333, 0.1667, 0.4939], ["Ga", 0.0, 0.5, 0.455], ["Ga", 0.1667, 0.8333, 0.455], ["Ga", 0.0, 0.0, 0.455], ["Ga", 0.1667, 0.3333, 0.455], ["Ga", 0.3333, 0.6667, 0.455], ["Ga", 0.3333, 0.1667, 0.455], ["Ga", 0.5, 0.5, 0.455], ["Ga", 0.6667, 0.8333, 0.455], ["Ga", 0.5, 0.0, 0.455], ["Ga", 0.6667, 0.3333, 0.455], ["Ga", 0.8333, 0.6667, 0.455], ["Ga", 0.8333, 0.1667, 0.455], ["N", 0.1667, 0.6667, 0.4422], ["N", 0.3333, 1.0, 0.4422], ["N", 0.1667, 0.1667, 0.4422], ["N", 0.3333, 0.5, 0.4422], ["N", 0.5, 0.8333, 0.4422], ["N", 0.5, 0.3333, 0.4422], ["N", 0.6667, 0.6667, 0.4422], ["N", 0.8333, 1.0, 0.4422], ["N", 0.6667, 0.1667, 0.4422], ["N", 0.8333, 0.5, 0.4422], ["N", 0.0, 0.8333, 0.4422], ["N", 1.0, 0.3333, 0.4422], ["Ga", 0.1667, 0.6667, 0.4033], ["Ga", 0.3333, 1.0, 0.4033], ["Ga", 0.1667, 0.1667, 0.4033], ["Ga", 0.3333, 0.5, 0.4033], ["Ga", 0.5, 0.8333, 0.4033], ["Ga", 0.5, 0.3333, 0.4033], ["Ga", 0.6667, 0.6667, 0.4033], ["Ga", 0.8333, 1.0, 0.4033], ["Ga", 0.6667, 0.1667, 0.4033], ["Ga", 0.8333, 0.5, 0.4033], ["Ga", 0.0, 0.8333, 0.4033], ["Ga", 1.0, 0.3333, 0.4033], ["N", 0.0, 0.5, 0.3906], ["N", 0.1667, 0.8333, 0.3906], ["N", 0.0, 0.0, 0.3906], ["N", 0.1667, 0.3333, 0.3906], ["N", 0.3333, 0.6667, 0.3906], ["N", 0.3333, 0.1667, 0.3906], ["N", 0.5, 0.5, 0.3906], ["N", 0.6667, 0.8333, 0.3906], ["N", 0.5, 0.0, 0.3906], ["N", 0.6667, 0.3333, 0.3906], ["N", 0.8333, 0.6667, 0.3906], ["N", 0.8333, 0.1667, 0.3906], ["Ga", 0.0, 0.5, 0.3516], ["Ga", 0.1667, 0.8333, 0.3516], ["Ga", 0.0, 0.0, 0.3516], ["Ga", 0.1667, 0.3333, 0.3516], ["Ga", 0.3333, 0.6667, 0.3516], ["Ga", 0.3333, 0.1667, 0.3516], ["Ga", 0.5, 0.5, 0.3516], ["Ga", 0.6667, 0.8333, 0.3516], ["Ga", 0.5, 0.0, 0.3516], ["Ga", 0.6667, 0.3333, 0.3516], ["Ga", 0.8333, 0.6667, 0.3516], ["Ga", 0.8333, 0.1667, 0.3516], ["N", 0.1667, 0.6667, 0.3389], ["N", 0.3333, 1.0, 0.3389], ["N", 0.1667, 0.1667, 0.3389], ["N", 0.3333, 0.5, 0.3389], ["N", 0.5, 0.8333, 0.3389], ["N", 0.5, 0.3333, 0.3389], ["N", 0.6667, 0.6667, 0.3389], ["N", 0.8333, 1.0, 0.3389], ["N", 0.6667, 0.1667, 0.3389], ["N", 0.8333, 0.5, 0.3389], ["N", 0.0, 0.8333, 0.3389], ["N", 1.0, 0.3333, 0.3389], ["H", 0.3333, 1.0, 0.3186], ["H", 0.1667, 0.1667, 0.3186], ["H", 0.3333, 0.5, 0.3186], ["H", 0.5, 0.8333, 0.3186], ["H", 0.6667, 0.6667, 0.3186], ["H", 0.6667, 0.1667, 0.3186], ["H", 0.8333, 0.5, 0.3186], ["H", 0.0, 0.8333, 0.3186], ["H", 1.0, 0.3333, 0.3186], ["Ga", 0.9914, 0.4987, 0.9972], ["Ga", 0.167, 0.8357, 0.9994], ["Ga", 0.0087, 0.0051, 0.0], ["Ga", 0.1667, 0.3352, 0.001], ["Ga", 0.3313, 0.6651, 0.0003], ["Ga", 0.3352, 0.165, 0.0009], ["Ga", 0.4994, 0.4936, 0.9996], ["Ga", 0.6616, 0.8287, 0.9998], ["Ga", 0.4964, 0.9952, 0.9997], ["Ga", 0.6657, 0.3268, 0.0027], ["Ga", 0.8348, 0.6698, 0.0015], ["Ga", 0.8351, 0.1573, 0.999], ["N", 0.1617, 0.6638, 0.011], ["N", 0.3331, 0.9975, 0.0134], ["N", 0.1724, 0.1724, 0.0137], ["N", 0.3352, 0.5005, 0.0122], ["N", 0.4967, 0.8306, 0.0133], ["N", 0.5003, 0.3306, 0.0141], ["N", 0.6638, 0.6632, 0.0122], ["N", 0.8347, 0.9933, 0.0129], ["N", 0.6684, 0.1579, 0.0123], ["N", 0.8302, 0.4994, 0.0132], ["N", 0.0028, 0.8357, 0.0133], ["N", 0.9953, 0.333, 0.0113], ["Ga", 0.1655, 0.6663, 0.0508], ["Ga", 0.3333, 0.9995, 0.0518], ["Ga", 0.1676, 0.1674, 0.052], ["Ga", 0.334, 0.5002, 0.0515], ["Ga", 0.4997, 0.8334, 0.0517], ["Ga", 0.4996, 0.3332, 0.0522], ["Ga", 0.666, 0.6663, 0.0514], ["Ga", 0.8336, 0.9989, 0.0515], ["Ga", 0.6669, 0.1643, 0.0515], ["Ga", 0.8336, 0.5003, 0.0518], ["Ga", 0.001, 0.8344, 0.0518], ["Ga", 0.9986, 0.3335, 0.0509], ["N", 0.0, 0.5, 0.0644], ["N", 0.1667, 0.8333, 0.0644], ["N", 0.0, 0.0, 0.0644], ["N", 0.1667, 0.3333, 0.0644], ["N", 0.3333, 0.6667, 0.0644], ["N", 0.3333, 0.1667, 0.0644], ["N", 0.5, 0.5, 0.0644], ["N", 0.6667, 0.8333, 0.0644], ["N", 0.5, 0.0, 0.0644], ["N", 0.6667, 0.3333, 0.0644], ["N", 0.8333, 0.6667, 0.0644], ["N", 0.8333, 0.1667, 0.0644], ["Ga", 0.0, 0.5, 0.1034], ["Ga", 0.1667, 0.8333, 0.1034], ["Ga", 0.0, 0.0, 0.1034], ["Ga", 0.1667, 0.3333, 0.1034], ["Ga", 0.3333, 0.6667, 0.1034], ["Ga", 0.3333, 0.1667, 0.1034], ["Ga", 0.5, 0.5, 0.1034], ["Ga", 0.6667, 0.8333, 0.1034], ["Ga", 0.5, 0.0, 0.1034], ["Ga", 0.6667, 0.3333, 0.1034], ["Ga", 0.8333, 0.6667, 0.1034], ["Ga", 0.8333, 0.1667, 0.1034], ["N", 0.1667, 0.6667, 0.1161], ["N", 0.3333, 1.0, 0.1161], ["N", 0.1667, 0.1667, 0.1161], ["N", 0.3333, 0.5, 0.1161], ["N", 0.5, 0.8333, 0.1161], ["N", 0.5, 0.3333, 0.1161], ["N", 0.6667, 0.6667, 0.1161], ["N", 0.8333, 1.0, 0.1161], ["N", 0.6667, 0.1667, 0.1161], ["N", 0.8333, 0.5, 0.1161], ["N", 0.0, 0.8333, 0.1161], ["N", 1.0, 0.3333, 0.1161], ["Ga", 0.1667, 0.6667, 0.155], ["Ga", 0.3333, 1.0, 0.155], ["Ga", 0.1667, 0.1667, 0.155], ["Ga", 0.3333, 0.5, 0.155], ["Ga", 0.5, 0.8333, 0.155], ["Ga", 0.5, 0.3333, 0.155], ["Ga", 0.6667, 0.6667, 0.155], ["Ga", 0.8333, 1.0, 0.155], ["Ga", 0.6667, 0.1667, 0.155], ["Ga", 0.8333, 0.5, 0.155], ["Ga", 0.0, 0.8333, 0.155], ["Ga", 1.0, 0.3333, 0.155], ["N", 0.0, 0.5, 0.1678], ["N", 0.1667, 0.8333, 0.1678], ["N", 0.0, 0.0, 0.1678], ["N", 0.1667, 0.3333, 0.1678], ["N", 0.3333, 0.6667, 0.1678], ["N", 0.3333, 0.1667, 0.1678], ["N", 0.5, 0.5, 0.1678], ["N", 0.6667, 0.8333, 0.1678], ["N", 0.5, 0.0, 0.1678], ["N", 0.6667, 0.3333, 0.1678], ["N", 0.8333, 0.6667, 0.1678], ["N", 0.8333, 0.1667, 0.1678], ["Ga", 0.0, 0.5, 0.2067], ["Ga", 0.1667, 0.8333, 0.2067], ["Ga", 0.0, 0.0, 0.2067], ["Ga", 0.1667, 0.3333, 0.2067], ["Ga", 0.3333, 0.6667, 0.2067], ["Ga", 0.3333, 0.1667, 0.2067], ["Ga", 0.5, 0.5, 0.2067], ["Ga", 0.6667, 0.8333, 0.2067], ["Ga", 0.5, 0.0, 0.2067], ["Ga", 0.6667, 0.3333, 0.2067], ["Ga", 0.8333, 0.6667, 0.2067], ["Ga", 0.8333, 0.1667, 0.2067], ["N", 0.1667, 0.6667, 0.2195], ["N", 0.3333, 1.0, 0.2195], ["N", 0.1667, 0.1667, 0.2195], ["N", 0.3333, 0.5, 0.2195], ["N", 0.5, 0.8333, 0.2195], ["N", 0.5, 0.3333, 0.2195], ["N", 0.6667, 0.6667, 0.2195], ["N", 0.8333, 1.0, 0.2195], ["N", 0.6667, 0.1667, 0.2195], ["N", 0.8333, 0.5, 0.2195], ["N", 0.0, 0.8333, 0.2195], ["N", 1.0, 0.3333, 0.2195], ["H", 0.3333, 1.0, 0.2398], ["H", 0.1667, 0.1667, 0.2398], ["H", 0.3333, 0.5, 0.2398], ["H", 0.5, 0.8333, 0.2398], ["H", 0.6667, 0.6667, 0.2398], ["H", 0.6667, 0.1667, 0.2398], ["H", 0.8333, 0.5, 0.2398], ["H", 0.0, 0.8333, 0.2398], ["H", 1.0, 0.3333, 0.2398], ["O", 0.9073, 0.1877, 0.5969], ["O", 0.802, 0.1101, 0.8287], ["O", 0.641, 0.3359, 0.5941], ["Nb", 0.6523, 0.4785, 0.6147], ["O", 0.0218, 0.6726, 0.8102], ["N", 0.3943, 0.0714, 0.8717], ["O", 0.9968, 0.002, 0.5946], ["Nb", 0.4721, 0.7963, 0.9404], ["N", 0.2093, 0.5418, 0.6435], ["Nb", 0.691, 0.6487, 0.7043], ["O", 0.2776, 0.7479, 0.7947], ["N", 0.3857, 0.885, 0.9147], ["Nb", 0.0737, 0.1923, 0.9414], ["Nb", 0.8553, 0.4236, 0.6709], ["N", 0.2146, 0.9987, 0.8204], ["O", 0.1702, 0.6399, 0.7452], ["O", 0.2144, 0.2335, 0.9164], ["Nb", 0.3391, 0.2244, 0.8883], ["O", 0.3809, 0.7123, 0.8662], ["Nb", 0.4506, 0.5974, 0.8774], ["N", 0.4494, 0.349, 0.6397], ["O", 0.0278, 0.3911, 0.8388], ["O", 0.448, 0.732, 0.7641], ["Nb", 0.238, 0.5639, 0.7765], ["O", 0.6082, 0.7704, 0.7119], ["Nb", 0.1972, 0.8161, 0.8235], ["O", 0.1739, 0.9715, 0.9177], ["N", 0.6389, 0.8352, 0.9626], ["O", 0.3341, 0.7046, 0.5943], ["O", 0.1733, 0.8703, 0.9625], ["O", 0.343, 0.6001, 0.6979], ["Si", 0.1767, 0.397, 0.8342], ["O", 0.105, 0.2212, 0.6291], ["Nb", 0.8201, 0.2779, 0.836], ["O", 0.0874, 0.7975, 0.7153], ["O", 0.8664, 0.6953, 0.9648], ["O", 0.6202, 0.2161, 0.8333], ["O", 0.4406, 0.0939, 0.6614], ["O", 0.0122, 0.4878, 0.596], ["O", 0.9255, 0.3386, 0.6488], ["O", 0.1893, 0.8405, 0.5934], ["O", 0.2779, 0.4467, 0.8601], ["O", 0.5998, 0.9764, 0.8728], ["O", 0.645, 0.2917, 0.9668], ["O", 0.9489, 0.5053, 0.9617], ["O", 0.8012, 0.2664, 0.8744], ["Si", 0.9435, 0.5293, 0.7924], ["Nb", 0.5503, 0.3441, 0.9442], ["O", 0.6927, 0.6682, 0.6352], ["O", 0.4544, 0.4195, 0.8904], ["O", 0.3705, 0.1596, 0.965], ["Si", 0.7699, 0.9678, 0.9457], ["O", 0.3085, 0.8268, 0.6835], ["Nb", 0.5084, 0.2892, 0.6729], ["O", 0.4692, 0.671, 0.9128], ["O", 0.8217, 0.4088, 0.8095], ["O", 0.2012, 0.7941, 0.8591], ["O", 0.5588, 0.0322, 0.7772], ["O", 0.6748, 0.9921, 0.9233], ["O", 0.3118, 0.1781, 0.5936], ["O", 0.6247, 0.8519, 0.8125], ["Nb", 0.4268, 0.1328, 0.8367], ["Nb", 0.4031, 0.8934, 0.877], ["O", 0.3867, 0.2551, 0.6968], ["O", 0.6889, 0.3058, 0.6876], ["Nb", 0.0962, 0.0626, 0.837], ["O", 0.9425, 0.2017, 0.9153], ["O", 0.6016, 0.5118, 0.6813], ["O", 0.7398, 0.4418, 0.6439], ["O", 0.8322, 0.6196, 0.7159], ["Nb", 0.0071, 0.798, 0.6823], ["O", 0.204, 0.394, 0.5932], ["Si", 0.3134, 0.9379, 0.6611], ["O", 0.4972, 0.4544, 0.9634], ["O", 0.7858, 0.6171, 0.5931], ["O", 0.8471, 0.9935, 0.6358], ["N", 0.4457, 0.1911, 0.9177], ["O", 0.4722, 0.982, 0.5944], ["O", 0.4802, 0.472, 0.5943], ["N", 0.0612, 0.0393, 0.9636], ["O", 0.1465, 0.0914, 0.872], ["Nb", 0.0067, 0.6119, 0.7308], ["O", 0.9023, 0.5648, 0.7635], ["O", 0.0467, 0.4683, 0.7845], ["O", 0.6244, 0.7138, 0.8611], ["O", 0.9658, 0.635, 0.6658], ["O", 0.1625, 0.934, 0.6625], ["Nb", 0.3149, 0.3135, 0.6139], ["O", 0.9785, 0.6965, 0.9233], ["Nb", 0.3379, 0.6868, 0.6658], ["Si", 0.3294, 0.8432, 0.6034], ["O", 0.2846, 0.4771, 0.7508], ["O", 0.6533, 0.8253, 0.5943], ["O", 0.549, 0.546, 0.7335], ["O", 0.4162, 0.9338, 0.8266], ["O", 0.3412, 0.6747, 0.9633], ["Nb", 0.6796, 0.8195, 0.6297], ["O", 0.8586, 0.1125, 0.9631], ["O", 0.8555, 0.0166, 0.8741], ["O", 0.9664, 0.4748, 0.7049], ["O", 0.2698, 0.4972, 0.8094], ["N", 0.9065, 0.9106, 0.8308], ["Nb", 0.3437, 0.0109, 0.9394], ["O", 0.4623, 0.9644, 0.9628], ["O", 0.1285, 0.2361, 0.8244], ["O", 0.872, 0.9238, 0.9291], ["O", 0.3213, 0.844, 0.6363], ["O", 0.8481, 0.8136, 0.6834], ["O", 0.7298, 0.4809, 0.9304], ["Nb", 0.4486, 0.6363, 0.731], ["Si", 0.8797, 0.5792, 0.9449], ["Nb", 0.074, 0.4075, 0.6203], ["O", 0.5196, 0.7732, 0.6515], ["Nb", 0.4902, 0.878, 0.7941], ["O", 0.1523, 0.3393, 0.9642], ["Si", 0.9629, 0.0962, 0.6138], ["Nb", 0.7867, 0.1104, 0.8926], ["O", 0.3777, 0.2645, 0.8463], ["Nb", 0.7467, 0.901, 0.8427], ["Nb", 0.0181, 0.8746, 0.9388]]}, "definitions": "The barrier for holes is the channel's valence edge less the insulator's, and that for electrons is the insulator's conduction edge less the channel's. By our own rule, the glass's valence edge passes over one filled level for every 20 anions, which in oxides usually puts it 0.2 to 0.7 eV under the highest, and with nitrogen can put it further. Its conduction edge passes over up to as many empty levels that are spread over fewer than ten atoms.", "run_times": ["r²SCAN and HSE06 on the channel's crystal (4 atoms): 11 s on 16 vCPUs (Intel Xeon).", "melt, quench and vibrations of the glass with PET-MAD, 6 runs (102 atoms): 1,861 to 2,656 s each on 4 vCPUs (AMD EPYC).", "r²SCAN relaxation of the glass in the DFT code, 5 runs (102 atoms): 194 to 635 s each on 16 vCPUs (AMD EPYC).", "levels of the glass in the DFT code, once with HSE06 and twice with dielectric-dependent PBE0, 5 runs (102 atoms): 323 to 523 s each on 16 vCPUs (AMD EPYC).", "r²SCAN relaxation of the glass in the DFT code, with no result: 286 s on 16 vCPUs (AMD EPYC).", "melt and quench of the insulator on the channel with PET-MAD, 10 runs (288 atoms): 863 to 3,225 s each on 16 vCPUs (AMD EPYC, Intel Xeon).", "r²SCAN relaxation of the stack in the DFT code, 10 runs (378 atoms): 411 to 920 s each on 16 vCPUs (AMD EPYC, Intel Xeon)."]}